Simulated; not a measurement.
{"formula": "SbF3", "space_group": "Pnma", "property": "Mössbauer parameters", "of": {"nucleus": "121Sb"}, "method": {"name": "r²SCAN+rVV10", "program": "dft", "known_error": "In our tests its isomer shifts missed 16 measured ones by 0.5 mm/s on average, and its quadrupole couplings missed 83 measured ones of various elements, three of them Sb's, by 10% in the median."}, "notes": ["The parameters are for atoms at rest. Velocities are for the γ ray of 37.13 keV. The coupling is eQVzz, for the ground level's tabulated quadrupole moment Q of −543 mb (Stone, IAEA, INDC(NDS)-0833, 2021).", "The isomer shift is against InSb, from the density at the nucleus by a straight line that is fitted to the measured shifts of 16 sites. In our tests that line put InSb itself at +0.47 mm/s, and not at zero. How well it ranks similar crystals hasn't been tested.", "Spin–orbit coupling is left out, which can move the gradients at and beside Sb. In our tests it moved some heavy elements' by next to nothing, and Bi's in Bi₂Se₃ by over half.", "The remaining notes are on the crystal's structure and ground state.", "The gap of a halide in r²SCAN+rVV10 is typically 25 to 35% too narrow, by our tests."], "caution": "The crystal's structure or ground state is in some doubt; see the notes after the results.", "structure": {"cell": {"a": 7.604, "b": 7.364, "c": 4.358}, "sites": [["Sb", "4c", 0.0534, 0.25, 0.0469], ["F", "4c", 0.4866, 0.25, 0.8943], ["F", "8d", 0.1411, 0.5734, 0.9046]], "relaxed_in": "r²SCAN+rVV10", "starting_structure": "a guess, made by putting other elements into another crystal's structure, and relaxing or resizing it with learned potentials"}, "values": {"sites": {"Sb": {"isomer_shift_mm_per_s": -7.46, "quadrupole_coupling_mm_per_s": 15.27, "Vzz_1e21_V_per_m2": -34.8, "asymmetry": 0.02, "Vzz_axis": "at 48° to its shortest bond (to F)"}}}, "ground_state": {"method": "r²SCAN+rVV10", "program": "dft", "energy_above_hull_meV_per_atom": 5, "magnetic_order": "none"}, "notes_on_the_results": {"notes": ["By Löwdin's projections, Sb's valence shell holds 1.81 s and 1.45 p electrons, of which the p orbital along the axis of Vzz holds 0.64 electrons, and the two across it 0.41 each on average. These counts move charge from anions to cations, so they compare only between sites with like neighbours, and to about 0.03 electron. In our tests such counts followed large changes of a gradient, but not always those of about 10%. In a few test crystals an s electron was worth about −19 mm/s of shift, and a p electron +1.", "The remaining notes are on the crystal's structure and ground state.", "The crystal's relaxation moved far from the starting structure.", "The crystal lies 5 meV per atom above another structure of this formula, a measured one (COD 1527327) in space group Ama2."]}, "run_times": {"this_property": ["r²SCAN+rVV10 single point with electric field gradients (16 atoms, 160 k-points): 19 s on 4 vCPUs (AMD EPYC).", "r²SCAN+rVV10 single point (16 atoms, 160 k-points): 26 s on 4 vCPUs (AMD EPYC).", "Together these used 3.0 vCPU-minutes."]}}